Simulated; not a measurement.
{"material": "amorphous Ge₃₈Te₆₂", "family": "selector and phase-change alloys", "design": {"base": "Te", "second": "Ge", "second_percent": 38, "third": null, "third_percent": 0, "fourth": null, "fourth_percent": 0}, "nominal_atomic_percent": {"Ge": 38.0, "Te": 62.0}, "method": "One cell of this glass, which learned potentials quenched from the melt and DFT then relaxed. One cell's values scatter about the glass's. The melts were cooled under a load, which was chosen to bring six trial glasses near their measured densities. So fast a quench leaves more disorder than a real glass has, and the composition may really crystallise or unmix. VASP then calculated the cells in r²SCAN+rVV10 at one k-point, without spin. A cell counts as relaxed if no force is over 0.15 eV/Å. A learned potential proposes how the ions follow a strain or a field, and directions in which it slides are pinned. That can leave one cell's modulus a fifth too high. The moduli are Voigt's averages, an upper bound. Neighbours are counted within 0.4 Å of the sum of their covalent radii but not across four-membered rings, and their means are over the atoms. The mean bond length averages each kind of bond's median. The formation energy is from the elements' crystals and molecules, whose runs had their own cutoff and k-meshes, with no correction. The electrons' responses are plain r²SCAN's. The spectrum is of independent electrons on a finer mesh, with the empty bands raised by HSE06's shift. Tauc's line is fitted where α is 100,000 to 400,000 per cm. The index is at 1550 nm, from that spectrum alone. The index leaves out the defects' absorption, below the Tauc gap or under 0.25 eV in r²SCAN. A nearly gapless cell's index can be a fifth from the others'.", "check_against_measurements": {"summary": "Against measurements on chalcogenide films and glasses, this method's mean error, and its root-mean-square error in a change, were: density 3% low and 4% (32 cases, and 1 with no value); Young's modulus 14% low and 20% (32 cases); index 7% high and 11% (18 cases); dielectric constant κ 4% high and 24% (8 cases, and 2 with no value); Tauc gap 22% low and 29% (27 cases). Over amorphous materials of all sorts, they were 1% high and 2% for 50 bond lengths, and 1% high and 13% for 53 coordination numbers. Between like materials the Tauc gap did no better than predicting no change. There were too few cases to judge dielectric constant κ. No formation energy or thermal conductivity was compared.", "properties": {"density": {"bar": "met", "least_change_taken_as_resolved": "10%"}, "Young's modulus": {"bar": "missed, with an error in a change of 20%, against a bar of 13% and 44% for predicting no change", "least_change_taken_as_resolved": "22%"}, "refractive index": {"bar": "missed, with an error in a change of 11%, against a bar of 3.5% and 22% for predicting no change", "least_change_taken_as_resolved": "13%"}, "mean bond length": {"bar": "missed, with an error in a change of 2.7% among films, against a bar of 2% and 22% for predicting no change", "least_change_taken_as_resolved": "4%"}, "mean coordination number": {"bar": "missed, with an error in a change of 13% (15% among films), against a bar of 10% and 69% for predicting no change", "least_change_taken_as_resolved": "17%"}}, "failed": {"Tauc gap, between like materials": "an error in a change of 29%, against a bar of 9% and 24% for predicting no change"}}, "atoms_in_the_cell": {"Ge": 38, "Te": 62}, "density_g_per_cm3": 5.268, "youngs_modulus_gpa": 20.262, "mean_coordination": 2.76, "mean_bond_length_angstrom": 2.678, "formation_energy_ev_per_atom": 0.062, "refractive_index": 4.4, "tauc_gap_ev": 0.516, "bulk_modulus_gpa": 12.742, "shear_modulus_gpa": 8.203, "electronic_dielectric_constant": 15.222, "hse06_gap_between_levels_at_gamma_ev": 0.569, "failures": [], "structure_from_the_learned_potential": {"cubic_cell_side_angstrom": 14.873, "positions_angstrom": {"Ge": [[14.045, 14.323, 1.427], [10.954, 5.829, 13.254], [1.621, 5.351, 1.84], [2.967, 0.076, 0.907], [4.568, 4.91, 5.027], [8.333, 8.324, 3.612], [7.709, 1.296, 11.874], [5.674, 11.824, 5.016], [13.75, 0.189, 8.557], [9.308, 10.814, 9.239], [4.752, 6.118, 8.381], [5.318, 13.859, 3.466], [4.721, 0.846, 9.984], [4.644, 9.15, 2.722], [11.161, 6.592, 5.459], [2.957, 4.929, 9.588], [10.058, 10.029, 6.909], [12.217, 13.391, 0.116], [2.119, 3.014, 2.738], [8.32, 6.148, 7.393], [13.007, 11.792, 9.586], [4.667, 7.894, 11.683], [1.408, 6.973, 6.583], [12.814, 6.733, 1.303], [8.737, 0.038, 14.687], [6.718, 13.59, 7.694], [2.223, 8.831, 0.173], [10.322, 11.902, 12.731], [13.129, 3.108, 14.577], [13.01, 3.093, 10.875], [12.262, 3.324, 6.688], [7.887, 6.524, 14.28], [5.331, 7.218, 4.387], [14.873, 0.407, 4.864], [5.718, 4.132, 11.86], [2.992, 9.861, 11.5], [14.851, 8.889, 9.013], [1.796, 11.868, 2.502]], "Te": [[3.79, 10.869, 0.581], [2.051, 4.531, 5.717], [10.873, 7.638, 7.847], [0.946, 7.241, 3.573], [11.314, 14.68, 7.535], [12.125, 1.117, 5.213], [2.895, 2.372, 8.928], [3.643, 6.67, 0.788], [6.788, 11.476, 9.196], [13.827, 1.965, 2.054], [6.001, 4.214, 7.118], [14.118, 14.163, 10.967], [6.072, 4.41, 14.508], [5.439, 14.097, 0.803], [8.34, 2.635, 14.461], [6.501, 7.29, 9.894], [13.37, 5.229, 5.232], [1.084, 13.488, 14.681], [12.992, 5.571, 11.601], [0.989, 8.848, 12.786], [14.821, 1.808, 12.202], [10.664, 2.098, 10.623], [8.825, 5.686, 11.828], [9.516, 9.563, 11.551], [11.189, 0.572, 13.746], [0.669, 13.971, 7.118], [13.98, 13.006, 3.669], [0.175, 9.234, 1.781], [3.824, 8.054, 6.958], [3.584, 13.354, 9.882], [11.045, 4.656, 0.768], [10.098, 3.573, 8.142], [7.113, 10.359, 2.554], [6.117, 8.516, 13.718], [3.259, 10.612, 4.565], [14.301, 9.178, 6.454], [8.847, 13.935, 2.24], [0.655, 6.271, 9.124], [12.498, 11.347, 6.917], [8.396, 13.778, 5.696], [2.546, 2.476, 0.114], [10.41, 11.883, 1.236], [12.765, 9.327, 10.524], [4.322, 13.701, 6.744], [7.145, 0.979, 8.947], [2.02, 10.519, 9.19], [7.248, 6.187, 2.684], [9.334, 4.733, 5.295], [14.845, 5.435, 14.694], [4.926, 3.281, 3.065], [6.777, 0.98, 4.46], [10.622, 12.925, 10.132], [13.102, 11.568, 13.429], [3.974, 12.111, 12.47], [10.941, 8.417, 3.592], [14.215, 2.835, 8.447], [7.262, 8.325, 6.025], [7.651, 13.557, 12.742], [3.31, 5.511, 12.14], [4.978, 1.522, 12.477], [11.653, 8.147, 14.149], [2.754, 14.535, 3.511]]}}, "structure_relaxed_by_dft": {"cubic_cell_side_angstrom": 14.983, "positions_angstrom": {"Ge": [[14.246, 14.582, 1.409], [11.072, 5.898, 13.356], [1.579, 5.486, 2.035], [3.029, 0.195, 0.993], [4.63, 4.851, 5.167], [8.402, 8.343, 3.482], [7.665, 1.303, 11.794], [5.826, 11.716, 4.851], [13.887, 0.119, 8.587], [9.407, 10.864, 9.31], [4.747, 6.262, 8.514], [5.459, 13.887, 3.442], [4.515, 0.913, 10.186], [4.962, 9.156, 2.386], [11.14, 6.617, 5.476], [2.983, 5.113, 9.83], [10.119, 10.142, 6.905], [12.387, 13.618, 0.145], [2.154, 3.109, 2.904], [8.234, 6.271, 7.394], [13.182, 11.829, 9.573], [4.762, 8.042, 11.884], [1.389, 6.831, 6.501], [12.901, 6.862, 1.288], [8.801, 0.142, 14.72], [6.56, 13.46, 7.865], [2.254, 8.921, 0.158], [10.502, 12.048, 12.806], [13.285, 3.302, 14.724], [13.007, 3.019, 11.026], [12.253, 3.256, 6.771], [7.989, 6.56, 14.448], [5.261, 7.181, 4.251], [0.093, 0.603, 4.887], [5.766, 4.248, 11.996], [3.033, 9.942, 11.599], [0.098, 8.93, 9.198], [1.893, 12.051, 2.463]], "Te": [[3.89, 10.969, 0.49], [2.121, 4.325, 5.876], [10.917, 7.744, 7.828], [0.723, 7.448, 3.637], [11.466, 14.659, 7.515], [12.235, 1.084, 5.218], [2.868, 2.589, 8.99], [3.628, 6.73, 0.909], [6.901, 11.578, 9.632], [13.944, 2.1, 2.08], [6.075, 4.318, 7.385], [14.202, 14.222, 11.041], [6.218, 4.376, 14.667], [5.49, 14.354, 0.775], [8.558, 2.757, 14.318], [6.509, 7.402, 10.044], [13.324, 5.199, 5.295], [1.196, 13.716, 14.759], [13.165, 5.495, 11.781], [0.99, 8.923, 12.871], [14.792, 1.685, 12.413], [10.627, 2.11, 10.638], [8.904, 5.749, 11.947], [9.755, 9.638, 11.643], [11.244, 0.585, 13.777], [0.885, 14.336, 7.163], [14.216, 13.284, 3.68], [0.11, 9.339, 1.657], [3.772, 8.012, 6.889], [3.157, 13.691, 10.163], [11.138, 4.753, 0.805], [10.066, 3.619, 8.157], [7.487, 10.377, 2.173], [6.274, 8.601, 13.917], [3.386, 10.533, 4.28], [14.486, 9.212, 6.615], [8.982, 14.166, 2.181], [0.637, 6.218, 9.077], [12.656, 11.374, 6.901], [8.318, 13.709, 5.923], [2.57, 2.61, 0.234], [10.56, 12.107, 1.212], [12.876, 9.381, 10.599], [4.304, 12.899, 6.731], [6.845, 0.882, 8.937], [2.133, 10.569, 9.241], [7.322, 6.164, 2.614], [9.276, 4.791, 5.349], [0.012, 5.528, 14.889], [4.972, 3.172, 3.228], [6.745, 0.851, 4.746], [10.806, 12.964, 10.133], [13.298, 11.778, 13.594], [3.901, 12.249, 12.544], [11.035, 8.383, 3.551], [14.184, 2.789, 8.57], [7.161, 8.373, 5.866], [7.743, 13.713, 12.791], [3.352, 5.694, 12.392], [4.948, 1.655, 12.638], [11.783, 8.25, 14.205], [2.855, 14.561, 3.598]]}}, "run_times": ["melt and quench on a learned NEP in LAMMPS, and an anneal on PET-MAD-S 1.6, 6 runs (100 atoms): 1,000 to 1,334 s each on 4 vCPUs (AMD EPYC).", "r²SCAN+rVV10 relaxation in VASP, 4 runs (100 atoms): 1,297 to 2,132 s each on 16 vCPUs (AMD EPYC).", "r²SCAN response to a field in VASP, 2 runs (100 atoms): 1,858 to 4,070 s each on 16 vCPUs (AMD EPYC, Intel Xeon).", "r²SCAN+rVV10 force constants in VASP, 2 runs (100 atoms): 521 to 628 s each on 16 vCPUs (Intel Xeon).", "r²SCAN+rVV10 elastic constants in VASP, 4 runs (100 atoms): 1,036 to 1,435 s each on 16 vCPUs (AMD EPYC, Intel Xeon).", "HSE06 levels in VASP, 3 runs (100 atoms): 159 to 237 s each on 16 vCPUs (AMD EPYC, Intel Xeon).", "r²SCAN optical spectrum in VASP, 3 runs (100 atoms): 404 to 570 s each on 16 vCPUs (AMD EPYC, Intel Xeon).", "r²SCAN response to a field in VASP, with no result: 85 s on 16 vCPUs (Intel Xeon)."]}